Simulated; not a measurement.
{"formula": "MgPd5In4", "space_group": "P4/mmm", "property": "Bader charges", "method": {"name": "r²SCAN, with Bader's analysis of the density", "program": "our DFT code", "known_error": "In our tests on over 100 crystals, our DFT code's and VASP's mean charges of an element differed by 0.01 e in the median, and by about 0.3 e at most, in perchlorates, where our DFT code's match a calculation with all the electrons."}, "notes": ["Sites are numbered by element in the order of the structure's list, and are given only where an element's atoms differ by 0.05 e or more.", "A Bader charge is not an oxidation state: in a salt it's usually smaller, and in an alloy it also counts how the atoms share the space.", "Our own script averages the atoms' charges, and gives any maximum of the density on a bond between two like atoms of a non-metal or metalloid to those atoms.", "Electrons between the atoms, as in an electride, count as an atom's unless the density has a maximum there."], "structure": {"cell": {"a": 3.26, "c": 16.117}, "sites": [["Mg", "1a", 0, 0, 0], ["Pd", "1d", 0.5, 0.5, 0.5], ["Pd", "2h", 0.5, 0.5, 0.0967], ["Pd", "2h", 0.5, 0.5, 0.2969], ["In", "2g", 0, 0, 0.1948], ["In", "2g", 0, 0, 0.3981]], "relaxed_in": "r²SCAN", "starting_structure": "a calculated one from the Alexandria database"}, "values": {"mean_charges_e": {"Mg": 1.59, "Pd": -0.8, "In": 0.6}, "charges_of_unlike_sites_e": {"Pd1": -0.62, "Pd2": -1.07, "Pd3": -0.62}, "mean_basin_volumes_Å3": {"Mg": 5.7, "Pd": 20.0, "In": 16.4}}, "ground_state": {"method": "r²SCAN", "program": "our DFT code", "energy_above_hull_meV_per_atom": 25, "magnetic_order": "none"}, "run_times": {"this_property": ["Our DFT code, r²SCAN single point with Bader charges (10 atoms, 484 k-points): 25 s on 4 vCPUs (AMD EPYC)."]}}